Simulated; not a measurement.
{"film": "amorphous In–Ga–Zn oxide (In:Ga:Zn = 10:1:1)", "defect": "one added H", "method": "Plane-wave PAW DFT in VASP 6.6.1, with the potentials In_d, Ga_d_GW, Zn, O and H, at 450 eV, in a periodic amorphous cell of about 72 metal atoms, made self-consistent at the one k-point (¼, ¼, ¼). Each run begins with a rough one in PBEsol, which in a charged cell gives a BRMIX warning, as it starts from neutral atoms. Every run is a single point at a structure that r²SCAN relaxed in our DFT code, in a cell that a learned potential had quenched. A defect's structure is a minimum from a search about one site. It needn't be the lowest there, nor its charge the stable one. The cell has one defect for about 100 O, and a uniform background cancels any charge. Its O are matched to the perfect film's by the least movement, which also names any vacant site, and a distance from the defect is from the nearest of that site and its H. r²SCAN and LAK are meta-GGAs, and HSE06 is a screened hybrid. A shift is a core electron's binding energy, as XPS sees it, less its element's mean in the perfect cell. An initial-state shift has no hole, and is that of the depth of r²SCAN's 1s level, for the metals too. A shift with the hole comes from the cost in total energy of taking an electron from one atom's O 1s, In 3d, Ga 2p or Zn 2p shell and out of the cell, while the valence electrons relax, without spin, and the atoms and the other core electrons are held. That cost less the 1s level's depth is set against its mean over eight O, or two atoms of that metal, drawn at random from the perfect cell, and the difference is added to the initial-state shift. A defect's cell is aligned with the perfect one on the levels of the half of the atoms that lie furthest from the defect. The atoms described are any hydroxyl's O, the nearest metal to any H on metal and, where electrons are trapped, the nearby metal or pair of metals whose spheres gain most s electrons in r²SCAN. Beside an H, those must also match the metals that hold the electrons in our DFT code. If that leaves no O or no metal, the most changed one is added, which is that within 4 Å whose 1s level the defect moves most, up or down. In, Ga and Zn count as bonded to O within 2.65, 2.35 and 2.5 Å, and to H within 2.45, 2.2 and 2.25, and H to O within 1.3.", "film's_making": "The film is modelled by 7 cubic, periodic and stoichiometric cells of 177 atoms, with no surface and no hydrogen of their own. A learned potential cooled each from a melt, at 30 K/ps from 1,900 to 700 K, at no pressure. Most compositions were cooled more slowly, but those like this one then tend to crystallise. 1 more of this film's cells was dropped for beginning to crystallise. r²SCAN relaxed the cells to zero pressure, though a cube keeps a shear stress of about 1 GPa, and aged them: it put a vacancy (neutral, and +2) or a proton at each O, or a hydride beside each metal atom, relaxed, undid that and relaxed again, and kept any form that was over 0.04 eV lower with no O–O or metal–metal bond. A wider search can still find lower ones. A sputtered or ALD film isn't made so, and its structure may differ.", "known_errors": "An initial-state shift can have the wrong sign beside a defect: in our first 450 or so defects, r²SCAN's hole added 0.4 to 1.0 eV at a hydroxyl, and took 0.3 to 1.0 eV from a metal with trapped electrons, 0.2 ± 0.1 from a hydride's metal and 0.1 ± 0.2 from an O beside a vacancy. Beside a charged defect that was alone, with no free carriers, the shifts would be roughly 0.2 eV higher for each positive charge and lower for each negative one, which can be 100% of them, and that isn't added. The few drawn atoms leave the zero of the shifts with a hole unsure by about 0.04 eV, or 8% of a shift of 0.5 eV. In five defects' cells, a cutoff of 600 eV or four k-points moved r²SCAN's shifts by at most 0.01 eV, or 2% of their mean size. Between gases, such shifts were within about 5% of those of PySCF with all electrons, though each metal had only two or three gases. No larger cell was tried, and no second code has repeated a film.", "lab_check": "Against hydroxyls' measured O 1s shifts in eight crystalline hydroxides and oxyhydroxides, r²SCAN's were 14% (0.16 eV) off on average, mostly too small, which passes our bar of 25%. LAK's and HSE06's were 12% off. In amorphous InGaZnO₄, ZnGa₂O₄ and ZnAl₂O₄, seven separations of O 1s from a metal's line, less the same in that metal's own oxide, were 92% (0.23 eV) off in r²SCAN, which misses that bar, though the sources themselves scatter by 0.1 to 0.3 eV. The shifts of metal–metal bonds in GaSe and InSe had the right sign and were 33% too small, but are too few for a test. No shift at a vacancy or a hydride was checked.", "series": "XPS shifts: added H atoms in amorphous In–Ga–Zn oxide (In:Ga:Zn = 10:1:1)", "cell": {"name": "cell 1, site 130", "atoms_with_no_defect": "In60 Ga6 Zn6 O105", "side_Å": 13.34, "film's_density_g/cm³": 6.57}, "charge": "−1", "hydrogen_is": "H on metal", "atoms_within_4_Å_of_the_defect_or_described_below,_by_their_numbers_in_this_cell,_xyz_in_Å": "H 177: 0.00 0.00 0.00; In 16: -0.84 0.06 1.57; In 3: 0.96 -1.34 -1.09; O 93: 1.66 -1.84 0.83; O 154: -0.74 -0.87 -2.39; O 130: 1.77 0.49 -1.94; O 91: -2.55 0.85 0.02; O 86: -0.84 2.24 1.58; O 131: -1.13 -2.08 1.93; O 123: -0.55 2.82 -1.37; Ga 64: -1.80 2.68 0.04; In 22: -2.68 -0.15 -1.87; O 116: 2.32 1.48 1.85; O 112: 0.31 -0.04 3.34; O 96: -0.23 -3.26 -1.01; Zn 67: 3.22 -0.83 1.09; In 48: 1.47 2.65 -1.97; In 33: 0.97 3.16 1.62; In 13: 0.30 -3.47 1.27; O 136: -2.71 0.06 2.71", "about_this_form": ["This form came from a search for H on metal, which usually isn't the lowest at this charge: in r²SCAN a hydroxyl beside a metal–metal bond is often lower."], "atoms": [{"line": "O 1s of atom 93", "is": "the most changed O within 4 Å", "neighbours_(and_how_many_O_each_metal_has)": "Zn at 1.88 Å (3 O), In at 2.10 Å (5 O), In at 2.17 Å (6 O)", "from_the_defect_Å": 2.61, "in_the_perfect_film": "Zn at 2.00 Å (4 O), In at 2.07 Å (5 O), In at 2.31 Å (6 O), In at 2.49 Å (6 O)", "moved_from_there_Å": 0.89, "initial-state_shift_in_r²SCAN_eV": -0.56, "of_which_the_change_from_the_perfect_film_eV": -0.83, "shift_with_the_hole_eV": {"r²SCAN": -0.58, "LAK": -0.58, "HSE06": -0.64}}, {"line": "In 3d of atom 16", "is": "the nearest metal to an H on metal", "neighbours": "O at 2.12, 2.18, 2.19, 2.19 and 2.44 Å; H at 1.78 Å; nearest metal Ga at 3.19 Å", "from_the_defect_Å": 1.78, "in_the_perfect_film": "O at 2.11, 2.14, 2.14, 2.25, 2.31 and 2.32 Å; nearest metal Ga at 3.20 Å", "moved_from_there_Å": 0.13, "initial-state_shift_in_r²SCAN_eV": -0.22, "of_which_the_change_from_the_perfect_film_eV": -0.24, "shift_with_the_hole_eV": {"r²SCAN": -0.28, "LAK": -0.3, "HSE06": -0.33}}], "other_atoms_within_4_Å": {"columns": "the atom (and its neighbours), its distance from the defect in Å, its initial-state shift in r²SCAN, and the change in that from the perfect film, in eV", "rows": ["In 3 (5 O and 1 H, was 5 O) 1.98 0.05 -0.09", "O 154 (In4) 2.65 0.07 -0.11", "O 130 (In3) 2.67 0.00 -0.03", "O 91 (In3Ga) 2.68 -0.11 -0.28", "O 86 (In2Ga) 2.87 -0.06 -0.23", "O 131 (In4, was In3) 3.06 -0.19 -0.15", "O 123 (In2GaZn) 3.18 -0.17 0.06", "Ga 64 (5 O) 3.23 -0.09 -0.08", "In 22 (5 O) 3.27 0.16 0.04", "O 116 (In3, was In3Zn) 3.31 -0.14 -0.24", "O 112 (In3Zn) 3.36 -0.37 -0.06", "O 96 (In4) 3.42 0.01 -0.11", "Zn 67 (3 O, was 4 O) 3.50 0.32 0.07", "In 48 (6 O) 3.62 -0.16 0.02", "In 33 (5 O) 3.68 0.20 -0.11", "In 13 (6 O) 3.71 -0.64 -0.41", "O 136 (In3Ga) 3.83 0.44 0.08"]}, "initial-state_shifts_in_r²SCAN_of_the_cell's_105_O": {"mean_change_from_the_perfect_film_of_the_11_within_4_Å_eV": -0.17, "greatest_eV": {"here": 0.83, "at_the_same_sites_in_the_perfect_film": 0.81}, "number_over_+0.8_eV": {"here": 1, "at_the_same_sites_in_the_perfect_film": 1}}, "rough_addition_to_the_shifts_beside_the_defect_if_it_were_alone,_with_no_background_or_free_carriers,_as_a_point_charge_in_the_film's_calculated_static_permittivity_eV": -0.17, "mean_seconds_for_one_hole_on_16_vCPUs,_with_the_last_two_starting_from_r²SCAN's_orbitals": {"the start in PBEsol": 282, "r²SCAN": 390, "LAK": 461, "HSE06": 2529}, "run_times": ["r²SCAN ground state, with core levels and field gradients, in VASP, 2 runs (177 to 178 atoms): 679 to 693 s each on 16 vCPUs (AMD EPYC).", "single points with a core hole in r²SCAN, then LAK, then HSE06, in VASP, 2 runs (178 atoms): 3,424 to 3,905 s each on 16 vCPUs (AMD EPYC, Intel Xeon).", "LAK ground state, with core levels and field gradients, in VASP (178 atoms): 904 s on 16 vCPUs (AMD EPYC).", "HSE06 ground state, with core levels and field gradients, in VASP (178 atoms): 2,227 s on 16 vCPUs (Intel Xeon)."]}